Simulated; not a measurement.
{"formula": "NiTiO3", "space_group": "R-3", "property": "magnetic ground state among collinear orders", "method": {"name": "r²SCAN+U (U = 2.4 eV on Ni and 1.4 eV on Ti)", "program": "dft", "known_error": "On oxides and halides with a U in our tests, it told rightly whether a magnet has a net moment or is an antiferromagnet in 158 of 184, missed measured ordered moments by 0.3 μB on average, and gave an order to 10 of 11 that really have none."}, "notes": ["The moments are spins alone, and a site's is that within a sphere whose radius is about 0.4 of its atom's shortest bond.", "In our tests on oxides of divalent Mn or Ni, the gap in r²SCAN with a U was mostly too narrow, by up to 1.8 eV."], "caution": "Some of these results are doubtful; see the notes after them.", "structure": {"cell": {"a": 5.042, "c": 13.797}, "sites": [["Ni", "6c", 0, 0, 0.1496], ["Ti", "6c", 0, 0, 0.356], ["O", "18f", 0.0157, 0.7015, 0.2533]], "relaxed_in": "r²SCAN+U (U = 2.4 eV on Ni and 1.4 eV on Ti)", "starting_structure": "a measured one from the Crystallography Open Database"}, "values": {"magnetic_order": "antiferromagnetic", "kind_of_order_is_decided_in_this_method": true, "net_moment_μB_per_formula_unit": 0.0, "site_moments_μB": {"Ni": [1.69, -1.69], "Ti": [0.04, -0.04], "O": [0.05, -0.05]}, "list_of_orders": [{"order": "the ground state's order (spins opposed in none of the Ni–Ni pairs at 2.95 Å and all at 4.13 Å)", "energy_meV_per_magnetic_atom": -2.1}, {"order": "spins opposed in 1/3 of the Ni–Ni pairs at 2.95 Å and none at 4.13 Å", "energy_meV_per_magnetic_atom": -0.3}, {"order": "spins opposed in 2/3 of the Ni–Ni pairs at 2.95 Å and none at 4.13 Å", "energy_meV_per_magnetic_atom": -0.1}, {"order": "parallel spins", "energy_meV_per_magnetic_atom": 0}, {"order": "spins opposed in all of the Ni–Ni pairs at 2.95 Å and all at 4.13 Å", "energy_meV_per_magnetic_atom": 0.0}]}, "measured": ["The measured magnetic order is antiferromagnetic, in an A-type pattern, at 5 K, by neutron diffraction, on a powder (Rathnayaka et al., arXiv:2509.00513, 2025).", "The measured ordered moment of its Ni atoms is 2.25 μB (quoted by Chi et al., arXiv:1409.1258, 2014).", "A real order can be non-collinear, or repeat over a longer distance than any of the few arrangements that are calculated.", "An ordered moment that is measured by neutrons includes the orbital part, and in an antiferromagnet is lowered by zero-point fluctuations of the spins, while a calculated one is the spin within a sphere.", "Measured: saturation moment per atom 0.446 μB (in a saturating field, 1.5 K, pulsed-field magnetisation)."], "ground_state": {"method": "r²SCAN+U", "program": "dft", "energy_above_hull_meV_per_atom": 0}, "notes_on_the_results": {"notes": ["By their coarse meshes of k-points, the list's energies can be several meV off.", "Spins are parallel out to 2.95 Å, and opposed in all of the Ni–Ni pairs at 4.13 Å and in none at 5.04 Å. The spins form alternating (001) layers, 4.6 Å apart.", "This is the lowest state found from nine collinear starts. The list's distances and energies, per Ni, are from rougher runs with fewer k-points, on the structure relaxed from parallel spins. With the full k-points, and relaxed only where that promised a gain, this state lies 2.2 meV per Ni below parallel spins. The list leaves out further states, from +0.2 up."]}}